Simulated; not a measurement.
{"formula": "VZn8", "space_group": "I4/mmm", "property": "electric field gradients and quadrupole couplings", "method": {"name": "r²SCAN", "program": "dft", "known_error": "In our tests on 74 crystals, none a known magnet or with a U, 83 quadrupole couplings lay typically 10% from the measured ones, but small ones can be far off, and in four salts with nearly degenerate d orbitals Fe's Mössbauer splittings were mostly 1.6 to 3 times too large."}, "notes": ["The gradients are for atoms at rest. Vzz is the tensor's principal value of largest size. A coupling is the size of eQVzz/h, for the isotope's tabulated quadrupole moment Q (Stone, IAEA, INDC(NDS)-0833, 2021). A site's number counts its element's sites in the structure's order.", "The gradients are those of the magnetic state, whose order, uneven filling of the orbitals or slight distortion can give a site a gradient or an asymmetry that the structure's symmetry forbids. Where it makes a site's atoms differ, the largest is given. An NQR line leaves out the hyperfine field of that order, which would split it.", "The remaining notes are on the crystal's structure and ground state.", "r²SCAN can give a metal moments that are too large, or that the real one lacks, and can choose the wrong order."], "caution": "Some of these results are doubtful; see the notes after them.", "structure": {"cell": {"a": 8.232, "c": 3.756}, "sites": [["V", "2a", 0, 0, 0], ["Zn", "8h", 0.33, 0.33, 0], ["Zn", "8i", 0.3361, 0, 0]], "relaxed_in": "r²SCAN", "starting_structure": "a calculated one from the Alexandria database"}, "values": {"sites": {"V": {"Vzz_1e21_V_per_m2": 1.87, "asymmetry": 0.0, "Vzz_axis": "along c", "isotope": "51V", "quadrupole_coupling_size_MHz": 2.35, "highest_NQR_line_MHz": 0.504}, "Zn1": {"Vzz_1e21_V_per_m2": 1.05, "asymmetry": 0.63, "isotope": "67Zn", "quadrupole_coupling_size_MHz": 3.09, "highest_NQR_line_MHz": 0.869}, "Zn2": {"Vzz_1e21_V_per_m2": -1.9, "asymmetry": 0.34, "isotope": "67Zn", "quadrupole_coupling_size_MHz": 5.61, "highest_NQR_line_MHz": 1.65}}}, "ground_state": {"method": "r²SCAN", "program": "dft", "energy_above_hull_meV_per_atom": 52, "magnetic_order": "antiferromagnetic"}, "notes_on_the_results": {"notes": ["At V, a coarser mesh of k-points changes the gradient by 7%.", "By Löwdin's projections, V's d orbitals hold 4.33 electrons, and dxy + dx²−y² − (dxz + dyz)/2 − dz² is +0.12, with z along the axis of Vzz. These counts move charge from anions to cations, so they compare only between sites with like neighbours, and to about 0.03 electron. A positive imbalance makes Vzz more positive, but uneven p orbitals, which aren't counted, often outweigh it.", "At Zn1 and Zn2, a coarser mesh of k-points may change the gradient by up to a quarter, or by 0.04 × 10²¹ V/m² where it is small."]}, "run_times": {"this_property": ["r²SCAN single point with electric field gradients, 2 runs (18 atoms, spin-polarised): 25 s (350 k-points) and 35 s (704 k-points) on 16 vCPUs (AMD EPYC).", "r²SCAN single point (18 atoms, 350 k-points, spin-polarised): 30 s on 16 vCPUs (AMD EPYC).", "Together these used 24 vCPU-minutes."]}}